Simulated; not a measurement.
{"formula": "Zr3Ge", "space_group": "P4_2/n", "property": "surface energy and work function", "of": {"face": "(1 0 0)", "termination": "Zr, with Ge at 0.16 Å and Zr at 0.61 Å beneath it as cut"}, "method": {"name": "r²SCAN on a slab", "program": "dft", "known_error": "In our r²SCAN tests, work functions were 0.2 eV too low on average and up to 0.7 (37 faces of 16 crystals), and five elements' mean surface energies within 21% of measurement; compounds' are untested."}, "notes": ["The surface stress is rough: in our test on one face of a metal, it went from 0.8 to 1.9 N/m with the mesh and the thickness.", "The cut breaks 32.9 Zr–Zr (2.99 to 3.78 Å) and 13.2 Zr–Ge (2.82 to 2.88 Å) bonds per nm², for the two new faces together.", "The slab is bare and stoichiometric. A learned potential (PET-OMat) chose its cut and starting positions, from which r²SCAN relaxed it. A reconstruction may have been missed, and no other thickness was tried."], "structure": {"origin_choice": 2, "cell": {"a": 11.108, "c": 5.475}, "sites": [["Zr", "8g", 0.0342, 0.5701, 0.2425], ["Zr", "8g", 0.1106, 0.2229, 0.0287], ["Zr", "8g", 0.1434, 0.6682, 0.7174], ["Ge", "8g", 0.0454, 0.2083, 0.5371]], "relaxed_in": "r²SCAN", "starting_structure": "a calculated one from the Materials Project", "slab": {"atoms": 32, "thickness_A": 11.1, "surface_cell": {"a": 5.48, "b": 11.11, "gamma": 90.0}}}, "values": {"surface_energy_J_per_m2": 1.86, "work_function_eV": 3.49, "tensile_surface_stress_averaged_over_directions_N_per_m": 1.3, "outer_atoms_move_out_from_slab_middle_A": {"Zr": -0.13}}, "ground_state": {"method": "r²SCAN", "program": "dft", "energy_above_hull_meV_per_atom": 8, "magnetic_order": "none"}, "notes_on_the_results": {"notes": ["Another cut of this face gives 1.94 J/m²."]}, "run_times": {"this_property": ["The learned potential PET-OMat, first guess at the structure, which DFT may not use (32 atoms): 7 s on 4 vCPUs (Intel Xeon).", "The learned potential PET-OMat, screening and relaxations of candidate slabs, 4 runs: from 64 s (at most 112 atoms, 1 face) to 4.2 min (at most 112 atoms, 12 faces) on 16 vCPUs (AMD EPYC), summing to 9.6 min.", "r²SCAN relaxation in a fixed cell, 5 runs (cell with vacuum): from 58 s (32 atoms, 28 k-points, 6 steps) to 3.1 min (64 atoms, 16 k-points, 7 steps) on 16 vCPUs (AMD EPYC), summing to 8.5 min.", "r²SCAN single point, 8 runs: from 35 s (32 atoms, 300 k-points) to 2.0 min (64 atoms, 25 k-points, cell with vacuum) on 16 vCPUs (AMD EPYC), summing to 9.8 min.", "Together these used 7.5 vCPU-hours.", "These runs were for 5 cuts of its faces together."]}}